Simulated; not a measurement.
{"series": "CH3CH2O*, on the clean faces of conductors", "what_changes": "the face", "about": "These values are gathered from the members' own records, and the series may have further members that aren't given here. A pair of members is compared in the methods that have both. The methods disagree on it if two put it in opposite orders, each by more than any stated margin, and it's otherwise too close to tell if one is within that margin. Signs are counted likewise. A percentage is null where the mean size is within the margin. Agreement between methods doesn't show that they're right.", "quantities": [{"quantity": "the energy of 2 CH4(g) + H2O(g) → CH3CH2O* + 2.5 H2(g), in eV", "methods_and_checks": ["Plane-wave PAW DFT. rev-vdW-DF2 made the structures and vibrations, from starts that learned potentials proposed, and r²SCAN+rVV10, optB88-vdW and RPBE are single points on those structures. optB88-vdW is close kin to rev-vdW-DF2, so their agreement shows little, and RPBE has no dispersion, so it binds large fragments too weakly. A star marks what is adsorbed. Each fragment is alone in its cell on a clean face, where a film that grows is crowded and rough. Energies are electronic, with no zero-point energy unless they say so. Against 9 binding energies of H, O and small molecules on Ru, Rh and Ir, derived from measurements, the mean absolute error was 0.33 eV (29% of the mean size) in rev-vdW-DF2, 0.49 (43%) in r²SCAN+rVV10, 0.33 (29%) in optB88-vdW and 0.29 (25%) in RPBE. In rev-vdW-DF2, all of them were too strong. RPBE's error is mostly that of NH₃ and two alkanes, which it binds too weakly or not at all. In rev-vdW-DF2, 7 differences between them of over 0.2 eV (0.61 on average) were 25% off, and 100% had the right sign. So rev-vdW-DF2 missed our pass mark (0.2 eV and 25%, with differences under 50% off and 85% right in sign). Trends between faces are barely tested. No measured case had a halogen, a precursor or a large ligand, or was on Mo or a compound."], "members": [{"member": "Co(0001)", "rev-vdW-DF2": 0.73, "r²SCAN+rVV10": 0.61, "optB88-vdW": 0.62, "RPBE": 1.83}, {"member": "Cu(111)", "rev-vdW-DF2": 1.29, "r²SCAN+rVV10": 1.19, "optB88-vdW": 1.18, "RPBE": 2.38}, {"member": "Ir(111)", "rev-vdW-DF2": 1.48, "r²SCAN+rVV10": 1.48, "optB88-vdW": 1.4, "RPBE": 2.64}, {"member": "Mo(110)", "rev-vdW-DF2": -0.16, "r²SCAN+rVV10": -0.14, "optB88-vdW": -0.27, "RPBE": 0.97}, {"member": "Ni(111)", "rev-vdW-DF2": 0.92, "r²SCAN+rVV10": 0.74, "optB88-vdW": 0.81, "RPBE": 2.03}, {"member": "Pt(111)", "rev-vdW-DF2": 1.89, "r²SCAN+rVV10": 1.8, "optB88-vdW": 1.84, "RPBE": 3.15}, {"member": "Rh(111)", "rev-vdW-DF2": 1.19, "r²SCAN+rVV10": 1.19, "optB88-vdW": 1.1, "RPBE": 2.33}, {"member": "Ru(0001)", "rev-vdW-DF2": 0.7, "r²SCAN+rVV10": 0.72, "optB88-vdW": 0.62, "RPBE": 1.83}, {"member": "W(110)", "rev-vdW-DF2": -0.09, "r²SCAN+rVV10": -0.12, "optB88-vdW": -0.18, "RPBE": 1.04}], "agreement": {"margin": 0.05, "all methods but RPBE": {"on_each_member's_sign": {"agree": 9, "disagree": 0}, "on_each_pair's_order": {"agree": 32, "disagree": 0, "too_close_to_tell": 4}}, "all methods": {"on_each_member's_sign": {"agree": 7, "disagree": 2}, "on_each_pair's_order": {"agree": 32, "disagree": 0, "too_close_to_tell": 4}}, "r²SCAN+rVV10 against rev-vdW-DF2": {"on_each_member's_sign": {"agree": 9, "disagree": 0}, "on_each_pair's_order": {"agree": 32, "disagree": 0, "too_close_to_tell": 4}, "mean_difference": -0.0533, "mean_absolute_difference_as_percent_of_the_mean_size": 6.6, "mean_absolute_difference_in_changes_between_members_as_percent_of_their_mean_size": 10.4}, "optB88-vdW against rev-vdW-DF2": {"on_each_member's_sign": {"agree": 9, "disagree": 0}, "on_each_pair's_order": {"agree": 35, "disagree": 0, "too_close_to_tell": 1}, "mean_difference": -0.0922, "mean_absolute_difference_as_percent_of_the_mean_size": 9.8, "mean_absolute_difference_in_changes_between_members_as_percent_of_their_mean_size": 2.8}, "RPBE against rev-vdW-DF2": {"on_each_member's_sign": {"agree": 7, "disagree": 2}, "on_each_pair's_order": {"agree": 34, "disagree": 0, "too_close_to_tell": 2}, "mean_difference": 1.14, "mean_absolute_difference_as_percent_of_the_mean_size": 121.3, "mean_absolute_difference_in_changes_between_members_as_percent_of_their_mean_size": 6.3}}}]}